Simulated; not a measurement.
{"formula": "HfI2Cl2", "space_group": "P2/c", "property": "orbital make-up of the electronic states", "method": {"name": "r²SCAN+rVV10, with Löwdin's projections of the states", "program": "our DFT code", "known_error": "In our tests on 61 crystals, our DFT code and VASP agreed within 0.05 eV on a centre and 1 point on a share nine times in ten, but another choice of orbitals often changes a share by 10 to 60% of itself, and typically moves a centre by 0.1 eV, or by 0.3 for an early metal's d and 0.7 for a metal's p."}, "notes": ["Our DFT code projects the states on free atoms' orbitals, made orthogonal by Löwdin's method, and our own script averages over energy, so counts and shares are approximate.", "A shell's centre is the mean energy of the middle 80% of its filled states, over all its element's atoms, and its marks are the means around their 10% and 90% points. Its count includes its share of the bonds, so a formally empty shell has one too.", "Energies are from the valence-band top, and states are counted down to −17 eV. A shell may have gaps between its marks, so its centre is a mean and needn't be a level. Weight in a distant band can pull a mark far out, and the centre too.", "The shares of the highest filled and the lowest empty state are means over any states that are degenerate with them. Those within 0.3 eV can differ, since a flatter band nearby can outweigh that state.", "The rest of the states lies in shells that aren't named, such as most elements' outer s, or in no orbital, as between the atoms. Most metals' empty p shells aren't projected on, so their neighbours' counts and shares take in part of that weight.", "These states are calculated without spin–orbit coupling, which would split Hf 5d and I 5p.", "The remaining notes are on the crystal's structure and ground state.", "The gap of a halide in r²SCAN+rVV10 is typically 25 to 35% too narrow, by our tests.", "With spin–orbit coupling a gap in r²SCAN+rVV10 is usually too narrow, so it needn't be nearer the real one than the gap without."], "values": {"filled_shells": {"Hf 5d": {"electrons_per_atom": 2.6, "centre_eV": null, "lower_mark_eV": null, "upper_mark_eV": -0.7}, "I 5p": {"electrons_per_atom": 5.2, "centre_eV": -1.14, "lower_mark_eV": -2.6, "upper_mark_eV": -0.2}, "Cl 3p": {"electrons_per_atom": 5.3, "centre_eV": -3.57, "lower_mark_eV": -4.9, "upper_mark_eV": -2.1}}, "shares_within_0.3_eV_of_the_valence_band_top_percent": {"I 5p": 91, "Cl 3p": 5, "Hf 5d": 3, "the rest": 1}, "shares_within_0.3_eV_of_the_conduction_band_bottom_percent": {"Hf 5d": 74, "I 5p": 13, "Cl 3p": 7, "the rest": 6}, "shares_of_the_highest_filled_state_percent": {"I 5p": 94, "Cl 3p": 3, "Hf 5d": 2, "the rest": 1}, "shares_of_the_lowest_empty_state_percent": {"Hf 5d": 80, "I 5p": 9, "Cl 3p": 5, "the rest": 7}}, "structure": {"cell": {"a": 6.397, "b": 8.809, "c": 6.176, "beta": 98.53}, "sites": [["Hf", "2e", 0, 0.1385, 0.25], ["I", "4g", 0.2685, 0.3403, 0.4663], ["Cl", "4g", 0.218, 0.0859, 0.9594]], "relaxed_in": "r²SCAN+rVV10", "starting_structure": "a calculated one, made by putting other elements into a structure from the Materials Project or the Crystallography Open Database and relaxing it with the learned potential PET-OMat"}, "ground_state": {"method": "r²SCAN+rVV10", "program": "our DFT code", "energy_above_hull_meV_per_atom": 6, "magnetic_order": "none"}, "notes_on_the_results": {"notes": ["Part of Hf 5d lies far down, among the s bands, which pull its lower mark down to −11.8 eV, and can pull its centre too, which comes out at −3.54 eV, so neither is given as a value."]}, "run_times": {"this_property": ["Our DFT code, r²SCAN+rVV10 single point with density of states (10 atoms, 48 k-points, 567-point k-mesh for the density of states): 46 s on 16 vCPUs (Intel Xeon)."]}}